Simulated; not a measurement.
{"material": "amorphous SiO₂/largely crystalline HfO₂ with an oxide layer of 75% Ca and 25% Nb", "family": "dipole layers between amorphous silica and largely crystalline hafnia", "design": {"dopant": "Nb", "codopant": "Ca", "share": 75}, "added_cations_1e14_per_cm2": {"Ca": 5.44, "Nb": 1.81}, "method": "Learned potentials made this structure. NEP89 quenched the two films, and PET-MAD relaxed them, and then, with every mass set to 25 u, melted the middle of the stack at 5000 K, held it at 3200 K for 4.5 ps, cooled it to 1400 K in 9 ps and then to 100 K, and relaxed it. r²SCAN at 500 eV (PAW, Γ point, dipole correction) then relaxed it for up to 12 steps, towards 0.12 eV/Å. Atoms tagged 0 stayed where the potentials put them, and those tagged 2 moved as one body. The undoped stacks' and crystalline oxides' values were calculated beforehand in the DFT code, with the same PAW files. A threshold shift is the vacuum step of a blank, which is the same stack with a layer of HfO₂, less this stack's.", "check_against_measurements": "This method missed its check: for six elements, differences between mean shifts were 0.32 V off, where 0.25 was allowed and predicting no change gives 0.44. That supports a large change's direction, and not its size. The other quantities are unchecked. No measured shift was compared for Ca. No measured shift was compared for Nb.", "limits": "There is no silicon channel, gate metal or fixed charge, and the layer was put at the interface by hand. The potentials have no explicit long-range electrostatics. PET-MAD's energies favour large dipoles more than r²SCAN's do, so it probably exaggerates differences between layers. The slab's free faces can set its gap. The melt's height is fixed by an assumed volume for each oxide, which the added thickness mostly repeats.", "note": "This is one small glass. Its step scatters from glass to glass by 0.6 to 1.2 V, depending on the layer, so only the mean of many is a prediction. A state's shares are as the DFT code divides it among the atoms, and another division would give other shares.", "zero_of_the_shifts": "The blank only adds HfO₂ to HfO₂, which should shift nothing, yet its vacuum step lies 0.26 ± 0.05 V from that of the stack with no layer, for an unknown cause. So the zero of these shifts is unsure by about that much, and those from the blank were mostly more negative than the measured ones.", "threshold_shift_of_all_cells_V": {"mean": -0.777, "standard_error": 0.077, "cells": 128, "mean_from_the_stack_with_no_layer": -0.513}, "r2SCAN": {"vacuum_step_hafnia_less_silica_eV": -0.681, "slab_gap_eV": 3.977, "highest_filled_state_shares": {"Si": 0.0, "O": 0.92, "Hf": 0.03, "Ca": 0.03, "Nb": 0.02}, "lowest_empty_state_shares": {"Si": 0.0, "O": 0.32, "Hf": 0.03, "Ca": 0.02, "Nb": 0.62}, "threshold_shift_V": -1.171, "largest_force_left_eV_per_angstrom": 0.917, "dopants": {"Ca": {"effective_coordination_number": 4.99, "oxygen_bond_angstrom": 2.346, "share_of_its_oxygens_on_Si": 0.5, "share_of_its_oxygens_on_Hf": 0.5}, "Nb": {"effective_coordination_number": 4.0, "oxygen_bond_angstrom": 1.88, "share_of_its_oxygens_on_Si": 0.22, "share_of_its_oxygens_on_Hf": 0.56}}, "Si_O_Si_bridges": 42, "oxygens_on_one_Si": 12, "O_O_bonds": 0}, "structure_from_the_learned_potentials": {"cell_angstrom": [10.5, 10.5, 29.0], "elements": "Si Si Si O O O O O Si O O O O O O O O O Si O Si O O O Si O O O O O Si O Si O O Si Si O Si Si Si O O O Si O O O Si O O Si O Si Si O O O O O O O O Si O O O Si Si O Si Si Hf O O Hf Hf O Hf O O O O O O Hf O Hf O Hf Hf O O Hf Hf O O O O Hf O O Hf O O O O Hf Hf Hf O Hf O O O O O Hf O O O O O Hf O Hf Hf O Hf O O O Hf O Hf O O O O O Hf O O O Ca O O O Ca O O O Ca O Ca Ca O Ca O Nb Nb O O", "tags": "1010001100100101101101001010101101011000111101100110110100011001010110001221222122211212222212121222111211211122111121211121212211112222212111211111111111111111111", "positions_angstrom": [[3.282, 1.578, 11.185], [5.356, 6.507, 5.928], [5.294, 2.156, 9.162], [4.18, 5.397, 5.767], [1.628, 4.806, 5.696], [1.114, 8.47, 7.862], [4.942, 3.668, 9.516], [4.37, 7.304, 14.647], [8.049, 5.33, 6.14], [6.78, 2.412, 8.593], [9.752, 0.87, 13.137], [6.089, 2.103, 6.076], [2.906, 4.525, 7.992], [3.096, 3.223, 11.304], [0.042, 10.028, 6.064], [0.008, 4.516, 11.998], [3.282, 5.282, 13.519], [6.75, 5.894, 5.335], [2.796, 5.64, 9.21], [8.148, 6.621, 12.234], [1.043, 8.726, 6.27], [5.476, 8.116, 9.828], [2.514, 9.02, 5.711], [9.442, 9.755, 8.396], [0.709, 1.744, 9.545], [4.476, 9.098, 7.614], [3.389, 9.246, 11.079], [7.927, 3.803, 6.648], [3.49, 1.228, 12.722], [8.487, 1.21, 6.845], [0.286, 4.602, 10.434], [2.098, 1.101, 10.163], [0.017, 8.71, 9.02], [1.346, 9.922, 12.724], [3.513, 2.834, 6.054], [10.48, 9.995, 13.593], [8.95, 0.962, 11.678], [0.571, 7.324, 5.61], [4.574, 1.642, 6.428], [4.758, 7.742, 8.448], [4.431, 4.156, 10.996], [9.992, 1.313, 10.486], [4.817, 1.331, 10.509], [5.584, 3.961, 12.066], [0.358, 5.767, 6.049], [0.846, 3.327, 9.642], [0.863, 8.851, 10.424], [5.62, 6.753, 7.511], [9.351, 6.058, 8.574], [1.342, 5.758, 9.957], [9.262, 4.928, 9.754], [4.083, 9.208, 6.034], [3.779, 5.541, 10.512], [1.925, 8.864, 11.661], [9.804, 0.37, 7.268], [9.567, 7.442, 9.341], [4.896, 7.964, 5.309], [0.142, 5.61, 7.67], [4.504, 1.344, 8.032], [4.683, 3.972, 17.642], [2.178, 7.515, 12.632], [0.369, 1.413, 7.972], [4.37, 0.25, 5.61], [3.609, 6.801, 13.23], [9.456, 5.36, 5.313], [5.931, 9.553, 11.97], [3.315, 7.041, 8.615], [4.878, 8.597, 11.26], [5.773, 7.896, 15.326], [8.207, 6.273, 7.46], [3.06, 4.377, 6.368], [7.349, 2.369, 7.057], [6.434, 7.66, 18.143], [9.849, 5.266, 23.635], [6.352, 8.073, 23.69], [8.01, 10.286, 19.496], [1.102, 9.224, 23.259], [9.851, 0.016, 23.636], [8.099, 3.974, 23.264], [6.411, 3.937, 19.603], [1.101, 7.755, 21.869], [1.099, 5.23, 21.677], [2.849, 5.267, 23.63], [8.454, 3.773, 17.618], [0.982, 0.922, 17.902], [2.851, 1.391, 22.16], [2.74, 1.046, 15.975], [8.102, 9.224, 23.263], [6.347, 2.824, 23.691], [6.35, 1.388, 22.166], [1.1, 3.975, 23.258], [8.098, 2.503, 21.877], [2.801, 6.386, 19.991], [2.851, 6.641, 22.16], [8.093, 4.96, 19.595], [4.609, 10.48, 21.678], [6.107, 9.214, 19.357], [2.851, 8.077, 23.686], [4.606, 5.231, 21.679], [4.601, 3.974, 23.261], [2.945, 3.881, 19.456], [1.026, 6.372, 18.068], [1.121, 10.292, 19.633], [8.101, 7.754, 21.874], [0.886, 8.913, 18.006], [8.198, 8.769, 18.022], [8.1, 5.227, 21.68], [2.707, 7.572, 18.205], [7.732, 8.479, 12.561], [1.18, 4.897, 19.509], [4.603, 7.755, 21.872], [9.848, 1.388, 22.163], [9.82, 9.139, 19.939], [9.617, 8.635, 13.438], [3.027, 9.181, 19.328], [6.421, 6.464, 19.93], [8.1, 10.478, 21.681], [2.992, 2.756, 17.49], [6.35, 5.265, 23.638], [9.968, 1.162, 20.035], [6.384, 1.11, 20.032], [6.781, 8.573, 14.296], [1.099, 10.48, 21.676], [9.909, 2.373, 18.391], [9.854, 8.076, 23.686], [4.56, 0.125, 19.563], [4.604, 9.224, 23.261], [1.098, 2.503, 21.869], [9.828, 7.692, 18.549], [8.439, 9.967, 11.405], [2.927, 3.603, 15.734], [9.796, 6.381, 20.054], [6.352, 6.638, 22.164], [4.601, 2.505, 21.871], [9.85, 6.639, 22.162], [6.351, 0.014, 23.639], [2.852, 0.017, 23.629], [6.741, 3.88, 15.455], [2.848, 2.827, 23.684], [8.174, 6.264, 17.94], [4.652, 5.025, 19.432], [2.746, 1.068, 20.106], [9.851, 2.826, 23.688], [2.764, 8.646, 16.401], [10.222, 6.397, 13.246], [0.346, 10.107, 15.161], [4.418, 1.298, 18.0], [9.833, 3.835, 19.81], [4.622, 4.981, 15.593], [9.272, 5.371, 15.047], [4.514, 6.613, 18.023], [8.318, 1.104, 18.033], [5.833, 1.323, 12.627], [6.508, 6.525, 15.989], [2.392, 3.179, 13.68], [7.809, 4.406, 11.741], [1.03, 3.513, 17.902], [6.402, 2.404, 17.91], [5.56, 8.757, 16.653], [7.931, 5.037, 16.19], [1.706, 10.168, 16.447], [7.82, 2.086, 11.855], [4.752, 7.26, 12.171]]}, "structure_after_r2SCAN": {"cell_angstrom": [10.5, 10.5, 29.0], "elements": "Si Si Si O O O O O Si O O O O O O O O O Si O Si O O O Si O O O O O Si O Si O O Si Si O Si Si Si O O O Si O O O Si O O Si O Si Si O O O O O O O O Si O O O Si Si O Si Si Hf O O Hf Hf O Hf O O O O O O Hf O Hf O Hf Hf O O Hf Hf O O O O Hf O O Hf O O O O Hf Hf Hf O Hf O O O O O Hf O O O O O Hf O Hf Hf O Hf O O O Hf O Hf O O O O O Hf O O O Ca O O O Ca O O O Ca O Ca Ca O Ca O Nb Nb O O", "tags": "1010001100100101101101001010101101011000111101100110110100011001010110001221222122211212222212121222111211211122111121211121212211112222212111211111111111111111111", "positions_angstrom": [[3.297, 1.578, 11.201], [5.356, 6.507, 5.928], [5.293, 2.159, 9.162], [4.18, 5.397, 5.767], [1.628, 4.806, 5.696], [1.114, 8.47, 7.862], [4.924, 3.663, 9.521], [4.132, 7.626, 14.629], [8.049, 5.33, 6.14], [6.78, 2.412, 8.593], [9.7, 0.851, 13.138], [6.089, 2.103, 6.076], [2.906, 4.525, 7.992], [3.102, 3.212, 11.364], [0.042, 10.028, 6.064], [-0.101, 4.572, 11.988], [3.258, 5.368, 13.705], [6.75, 5.894, 5.335], [2.78, 5.642, 9.211], [8.101, 6.647, 12.173], [1.043, 8.726, 6.27], [5.449, 8.066, 9.847], [2.514, 9.02, 5.711], [9.442, 9.755, 8.396], [0.718, 1.74, 9.553], [4.476, 9.098, 7.614], [3.332, 9.208, 11.085], [7.927, 3.803, 6.648], [3.564, 1.167, 12.708], [8.487, 1.21, 6.845], [0.254, 4.615, 10.444], [2.119, 1.118, 10.16], [0.017, 8.71, 9.02], [1.306, 9.902, 12.789], [3.513, 2.834, 6.054], [10.423, 9.993, 13.646], [8.944, 0.969, 11.664], [0.571, 7.324, 5.61], [4.574, 1.642, 6.428], [4.758, 7.742, 8.448], [4.416, 4.149, 11.008], [10.015, 1.266, 10.489], [4.823, 1.33, 10.497], [5.579, 3.978, 12.065], [0.358, 5.767, 6.049], [0.823, 3.324, 9.681], [0.816, 8.889, 10.438], [5.62, 6.753, 7.511], [9.351, 6.058, 8.574], [1.32, 5.757, 9.95], [9.238, 4.914, 9.721], [4.083, 9.208, 6.034], [3.746, 5.523, 10.519], [1.862, 8.868, 11.685], [9.804, 0.37, 7.268], [9.572, 7.44, 9.337], [4.896, 7.964, 5.309], [0.142, 5.61, 7.67], [4.504, 1.344, 8.032], [4.35, 4.431, 17.908], [2.08, 7.489, 12.611], [0.369, 1.413, 7.972], [4.37, 0.25, 5.61], [3.511, 6.867, 13.268], [9.456, 5.36, 5.313], [5.877, 9.518, 11.927], [3.315, 7.041, 8.615], [4.814, 8.55, 11.265], [5.568, 8.183, 15.266], [8.207, 6.273, 7.46], [3.06, 4.377, 6.368], [7.349, 2.369, 7.057], [6.159, 8.165, 18.124], [9.561, 5.84, 23.694], [6.064, 8.647, 23.75], [7.695, 10.8, 19.539], [0.814, 9.798, 23.319], [9.563, 0.59, 23.695], [7.811, 4.547, 23.323], [6.13, 4.491, 19.715], [0.813, 8.328, 21.928], [0.811, 5.804, 21.736], [2.561, 5.84, 23.69], [8.153, 4.271, 17.771], [0.966, 1.5, 17.832], [2.563, 1.964, 22.22], [2.464, 1.226, 15.302], [7.814, 9.797, 23.323], [6.059, 3.397, 23.75], [6.062, 1.961, 22.225], [0.812, 4.548, 23.318], [7.81, 3.076, 21.937], [2.509, 6.965, 20.091], [2.563, 7.214, 22.22], [7.79, 5.52, 19.664], [4.321, 11.053, 21.737], [5.77, 9.749, 19.298], [2.563, 8.65, 23.745], [4.318, 5.804, 21.738], [4.313, 4.548, 23.32], [2.609, 4.483, 19.663], [0.754, 6.917, 18.131], [0.865, 10.859, 19.664], [7.813, 8.327, 21.934], [0.639, 9.45, 18.099], [7.905, 9.288, 18.09], [7.812, 5.801, 21.74], [2.414, 8.128, 18.348], [7.69, 8.486, 12.525], [0.836, 5.49, 19.619], [4.315, 8.328, 21.932], [9.56, 1.962, 22.223], [9.528, 9.716, 19.976], [9.557, 8.636, 13.429], [2.72, 9.718, 19.524], [6.142, 7.03, 19.978], [7.812, 11.052, 21.74], [2.654, 3.236, 17.902], [6.062, 5.838, 23.697], [9.768, 1.732, 20.067], [6.062, 1.64, 20.064], [6.693, 8.643, 14.235], [0.811, 11.053, 21.736], [9.613, 2.949, 18.488], [9.566, 8.649, 23.746], [4.265, 0.635, 19.624], [4.316, 9.798, 23.321], [0.81, 3.077, 21.929], [9.557, 8.263, 18.594], [8.364, 9.998, 11.387], [2.64, 3.8, 16.035], [9.515, 6.947, 20.102], [6.064, 7.211, 22.224], [4.313, 3.078, 21.931], [9.562, 7.213, 22.222], [6.063, 0.588, 23.699], [2.564, 0.59, 23.689], [6.347, 4.192, 15.774], [2.56, 3.4, 23.744], [7.889, 6.77, 17.946], [4.37, 5.605, 19.568], [2.466, 1.698, 20.114], [9.563, 3.399, 23.748], [2.68, 9.17, 16.594], [10.121, 6.377, 13.306], [0.165, 10.103, 15.243], [4.023, 1.68, 17.95], [9.506, 4.381, 19.931], [4.218, 5.383, 15.885], [8.888, 5.551, 15.041], [4.218, 7.134, 18.097], [8.052, 1.614, 18.118], [5.883, 1.214, 12.561], [6.168, 6.833, 16.063], [2.64, 3.072, 13.955], [7.788, 4.424, 11.692], [0.708, 4.092, 18.073], [6.081, 2.922, 17.973], [5.426, 9.173, 16.507], [7.593, 5.418, 16.272], [1.582, 10.641, 16.394], [7.833, 2.113, 11.817], [4.677, 7.231, 12.198]]}, "run_times": ["melt and quench of 2 cells with the learned potential PET-MAD, 64 runs (163 atoms): 3,437 to 7,328 s each on 4 vCPUs (AMD EPYC).", "r²SCAN relaxation, 128 runs (163 atoms): 124 to 927 s each on 16 vCPUs (AMD EPYC, Intel Xeon).", "HSE06 single point, 4 runs (163 atoms): 582 to 1,084 s each on 16 vCPUs (AMD EPYC, Intel Xeon)."]}